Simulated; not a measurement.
{"formula": "AuAlTe2", "space_group": "P4_2/m", "property": "refractive index and optical absorption", "method": {"name": "r²SCAN+rVV10 by independent particles, moved to HSE06's gap, without excitons, local fields, phonons or spin–orbit coupling", "program": "dft", "known_error": "In our tests on 54 crystals with direct gaps over 1.2 eV, it missed the refractive index measured below the gap by 3% on average, while Abbe numbers were about a quarter too high, and absorption near the edge was often only half the measured."}, "notes": ["If p, d or f levels of Au and Te form a band edge, spin–orbit coupling mixes them, which can brighten a weak or forbidden transition, though not one that parity forbids.", "The onsets share the error of HSE06's gap. In our tests on 150 semiconductors to which it gave 1 to 4 eV, HSE06 missed the measured gap by 0.3 eV on average, and was up to about 1 eV too narrow in ionic ones.", "Coordinates of k are in the reciprocal axes of the conventional cell.", "The remaining notes are on the crystal's structure and ground state.", "The gap in r²SCAN+rVV10 is typically 20 to 30% too narrow, by our tests."], "caution": "Some of these results are doubtful; see the notes after them.", "values": {"refractive_index_at_long_wavelengths": 2.61, "electronic_permittivity": 6.83, "refractive_index_at_589_nm": 2.84, "refractive_index_at_589_nm_by_polarisation": {"across c": 2.86, "along c": 2.81}, "birefringence_at_long_wavelengths": 0.048, "birefringence_at_589_nm": 0.048, "abbe_number": null, "onset_of_direct_absorption_at_1_per_μm_eV": 2.96, "onset_above_band_gap_eV": 0.53, "onset_of_direct_absorption_at_10_per_μm_eV": 3.38, "direct_absorption_at_589_nm_per_μm": 0, "efficiency_of_an_ideal_solar_cell_0.5_μm_thick_by_direct_absorption_percent": 4.2}, "structure": {"cell": {"a": 6.32, "c": 6.654}, "sites": [["Au", "2c", 0, 0.5, 0], ["Al", "2e", 0, 0, 0.25], ["Te", "4j", 0.2675, 0.19, 0]], "relaxed_in": "r²SCAN+rVV10", "starting_structure": "a calculated one from the Alexandria database"}, "ground_state": {"method": "r²SCAN+rVV10", "program": "dft", "energy_above_hull_meV_per_atom": 64, "magnetic_order": "none"}, "notes_on_the_results": {"notes": ["Every transition is moved up by 0.44 eV, which makes the least direct gap 2.89 eV, as in HSE06. The band gap in HSE06 is 2.43 eV, and without phonons nothing is absorbed between the two.", "The transition across r²SCAN+rVV10's least direct gap, at a point near k = (0.07, 0.16, 0.24), is weak: its Kane energy 2|p|²/m is 0.13 eV, as a mean over polarisations (0.06 across c and 0.28 along c). The first transition at that point whose mean Kane energy is 1 eV or more lies 1.23 eV higher.", "The polarisations' onsets lie close together: their spread, from where one reaches 1 per μm to where all do, is 0.06 eV.", "Up to 10 eV, the mean ε₂, smoothed by 0.1 eV, has peaks of 13 at 4.5 eV and 11 at 6.3 eV.", "The mean index rises by 0.2108 from 656 to 486 nm, for an Abbe number of 8.7, which doesn't count, since with phonons the crystal would absorb some of that light across its indirect gap.", "Sunlight (AM1.5G) offers 7.1 mA/cm² above the band gap of 2.43 eV, of which a film 500 nm thick on a mirror, with no reflection at its front, absorbs 2.2 by direct transitions. With only the radiative loss of a perfect absorber with that gap, a film's efficiency would be 4.2%. With so indirect a gap a real film also absorbs with a phonon's help, as silicon does, and could be far more efficient.", "Spin–orbit coupling, which is left out, narrows the least direct gap by 0.17 eV, and may move the onsets by as much.", "The remaining notes are on the crystal's structure and ground state.", "Another structure of this formula, one from OQMD in space group Ibam, lies 56 meV per atom below the crystal."]}, "run_times": {"this_property": ["HSE06 single point with band energies (8 atoms, 32 k-points, bands at 1 k-point): 13 s on 16 vCPUs (AMD EPYC).", "r²SCAN+rVV10 single point with independent-particle optics (8 atoms, 96 k-points, 48-point k-mesh for the optics, 101 bands, k·p interpolation between the k-points): 54 s on 4 vCPUs (AMD EPYC).", "r²SCAN+rVV10 single point with independent-particle optics (8 atoms, 96 k-points, 1 k-point for the optics, 17 empty bands): 23 s on 4 vCPUs (AMD EPYC).", "Together these used 8.6 vCPU-minutes."]}}